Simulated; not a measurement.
{"material": "amorphous Al₀.₉Mg₀.₁O₀.₈₈N₀.₃₈ on GaN", "family": "amorphous insulators on GaN and silicon carbide", "design": {"channel": "GaN", "host": "Al", "guest": "Mg", "share": 0.1, "nitrogen": 0.3}, "what": "one periodic stack of amorphous Al₀.₉Mg₀.₁O₀.₈₈N₀.₃₈ and GaN(0001), with two interfaces", "formula": "Al55Ga120Mg6H18N145O60", "method": "Quenched from the melt with the learned potential PET-MAD, and partly relaxed in r²SCAN with the channel's inner planes held. The barriers use this stack's line-up, HSE06 edges for the channel, and dielectric-dependent PBE0 edges for the vibrating glass. The channel is two mirrored halves, whose backs are capped with hydrogen and face each other across a gap.", "check_against_measurements": {"summary": "Barriers for holes were compared with 18 photoemission values from three groups, mostly of simple oxides on GaN. A change of insulator within one group's values was 0.63 eV off, against 1.03 eV for predicting no change, but among the metal oxides alone it was hardly better than predicting no change. Barriers for electrons failed the same check (1.6 eV off, no better than no change), and oxynitrides, the interface's own dipole and the other properties are unchecked.", "properties": {"barrier for holes": {"bar": "missed, with an error in a change of 0.63 eV, where 0.5 was allowed and predicting no change gives 1.03", "least_change_taken_as_resolved": "0.65 eV"}}, "failed": {"barrier for electrons": "an error in a change of 1.63 eV, against a bar of 0.50 and 1.60 for predicting no change"}}, "known_limit": "Against 12 measured cases on GaN and SiC, ten of this method's conduction edges were within about 0.8 eV, as often high as low. MgO's was about 3 eV too low, and that of an oxide of Al and Ti 1.5 eV too high. So a change in the barrier for electrons between insulators was no better than predicting none.", "caveats": ["By our own rule, a cell is partly crystallised if its cations' strongest Bragg peak is over half a perfect crystal's. Glassy ones have 0.15 to 0.4 of it, and some lie between.", "The hybrid's gaps of these glasses can miss those of real films by about 2 eV either way. Silica's is 9.9 eV against a measured 8.9 (Afanas'ev and Stesmans, 2000), and MgO's barriers on GaN are 2.3 eV for holes and 0.1 for electrons, against a measured 1.2 and 2.8 (Supardan and colleagues, 2019)."], "against_photoemission": "This very pair wasn't compared. In the check's Al₂O₃ on GaN, the insulator's conduction edge over the channel's valence edge is 0.13 eV above the median of 3 series of measurements (whose values span 0.8 eV), and the barrier for holes is within 0.1 eV of the median of 2 series of measurements (whose values span 0.8 eV). Nitrogen moves the valence edge, and this design may miss by another amount.", "quench_ps": 13.8, "partly_crystallised": false, "strongest_bragg_peak_of_the_cations": 0.258, "barriers_ev": {"electrons": 1.938, "holes": 0.408}, "r2scan_gap_at_one_k_point_ev": 1.266, "largest_force_left_ev_angstrom": 0.071, "structure_from_learned_potential": {"lattice_angstrom": [[9.567, 5.524, 0.0], [-9.567, 5.524, 0.0], [0.0, 0.0, 47.483]], "sites_fractional": [["Ga", 0.0034, 0.4984, 0.5892], ["Ga", 0.165, 0.8341, 0.5869], ["Ga", 0.0004, 0.0022, 0.5882], ["Ga", 0.1753, 0.3374, 0.5926], ["Ga", 0.3347, 0.6737, 0.5889], ["Ga", 0.3296, 0.1666, 0.5961], ["Ga", 0.5051, 0.5056, 0.5963], ["Ga", 0.66, 0.8369, 0.5918], ["Ga", 0.5033, 0.01, 0.5908], ["Ga", 0.674, 0.3368, 0.5922], ["Ga", 0.8324, 0.6663, 0.589], ["Ga", 0.8416, 0.1727, 0.5877], ["N", 0.1669, 0.6679, 0.5753], ["N", 0.3335, 0.0057, 0.5783], ["N", 0.1703, 0.1688, 0.5776], ["N", 0.3414, 0.5065, 0.5792], ["N", 0.4997, 0.8416, 0.5765], ["N", 0.5022, 0.3354, 0.5814], ["N", 0.665, 0.6698, 0.579], ["N", 0.8303, 0.9985, 0.5776], ["N", 0.6719, 0.1728, 0.5768], ["N", 0.8349, 0.5014, 0.5772], ["N", 0.9962, 0.8334, 0.5758], ["N", 0.0101, 0.3358, 0.5759], ["Ga", 0.1666, 0.6662, 0.535], ["Ga", 0.3342, 0.0023, 0.5366], ["Ga", 0.1685, 0.1678, 0.5365], ["Ga", 0.3347, 0.5002, 0.5371], ["Ga", 0.5002, 0.8348, 0.5358], ["Ga", 0.4998, 0.3335, 0.5382], ["Ga", 0.665, 0.6664, 0.537], ["Ga", 0.8323, 0.999, 0.5359], ["Ga", 0.6669, 0.1677, 0.5359], ["Ga", 0.8332, 0.4995, 0.5359], ["Ga", 0.999, 0.833, 0.5351], ["Ga", 0.0024, 0.3339, 0.5355], ["N", 0.0, 0.5, 0.5227], ["N", 0.1667, 0.8333, 0.5227], ["N", 0.0, 0.0, 0.5227], ["N", 0.1667, 0.3333, 0.5227], ["N", 0.3333, 0.6667, 0.5227], ["N", 0.3333, 0.1667, 0.5227], ["N", 0.5, 0.5, 0.5227], ["N", 0.6667, 0.8333, 0.5227], ["N", 0.5, 0.0, 0.5227], ["N", 0.6667, 0.3333, 0.5227], ["N", 0.8333, 0.6667, 0.5227], ["N", 0.8333, 0.1667, 0.5227], ["Ga", 0.0, 0.5, 0.4815], ["Ga", 0.1667, 0.8333, 0.4815], ["Ga", 0.0, 0.0, 0.4815], ["Ga", 0.1667, 0.3333, 0.4815], ["Ga", 0.3333, 0.6667, 0.4815], ["Ga", 0.3333, 0.1667, 0.4815], ["Ga", 0.5, 0.5, 0.4815], ["Ga", 0.6667, 0.8333, 0.4815], ["Ga", 0.5, 0.0, 0.4815], ["Ga", 0.6667, 0.3333, 0.4815], ["Ga", 0.8333, 0.6667, 0.4815], ["Ga", 0.8333, 0.1667, 0.4815], ["N", 0.1667, 0.6667, 0.468], ["N", 0.3333, 1.0, 0.468], ["N", 0.1667, 0.1667, 0.468], ["N", 0.3333, 0.5, 0.468], ["N", 0.5, 0.8333, 0.468], ["N", 0.5, 0.3333, 0.468], ["N", 0.6667, 0.6667, 0.468], ["N", 0.8333, 1.0, 0.468], ["N", 0.6667, 0.1667, 0.468], ["N", 0.8333, 0.5, 0.468], ["N", 0.0, 0.8333, 0.468], ["N", 1.0, 0.3333, 0.468], ["Ga", 0.1667, 0.6667, 0.4268], ["Ga", 0.3333, 1.0, 0.4268], ["Ga", 0.1667, 0.1667, 0.4268], ["Ga", 0.3333, 0.5, 0.4268], ["Ga", 0.5, 0.8333, 0.4268], ["Ga", 0.5, 0.3333, 0.4268], ["Ga", 0.6667, 0.6667, 0.4268], ["Ga", 0.8333, 1.0, 0.4268], ["Ga", 0.6667, 0.1667, 0.4268], ["Ga", 0.8333, 0.5, 0.4268], ["Ga", 0.0, 0.8333, 0.4268], ["Ga", 1.0, 0.3333, 0.4268], ["N", 0.0, 0.5, 0.4133], ["N", 0.1667, 0.8333, 0.4133], ["N", 0.0, 0.0, 0.4133], ["N", 0.1667, 0.3333, 0.4133], ["N", 0.3333, 0.6667, 0.4133], ["N", 0.3333, 0.1667, 0.4133], ["N", 0.5, 0.5, 0.4133], ["N", 0.6667, 0.8333, 0.4133], ["N", 0.5, 0.0, 0.4133], ["N", 0.6667, 0.3333, 0.4133], ["N", 0.8333, 0.6667, 0.4133], ["N", 0.8333, 0.1667, 0.4133], ["Ga", 0.0, 0.5, 0.3721], ["Ga", 0.1667, 0.8333, 0.3721], ["Ga", 0.0, 0.0, 0.3721], ["Ga", 0.1667, 0.3333, 0.3721], ["Ga", 0.3333, 0.6667, 0.3721], ["Ga", 0.3333, 0.1667, 0.3721], ["Ga", 0.5, 0.5, 0.3721], ["Ga", 0.6667, 0.8333, 0.3721], ["Ga", 0.5, 0.0, 0.3721], ["Ga", 0.6667, 0.3333, 0.3721], ["Ga", 0.8333, 0.6667, 0.3721], ["Ga", 0.8333, 0.1667, 0.3721], ["N", 0.1667, 0.6667, 0.3586], ["N", 0.3333, 1.0, 0.3586], ["N", 0.1667, 0.1667, 0.3586], ["N", 0.3333, 0.5, 0.3586], ["N", 0.5, 0.8333, 0.3586], ["N", 0.5, 0.3333, 0.3586], ["N", 0.6667, 0.6667, 0.3586], ["N", 0.8333, 1.0, 0.3586], ["N", 0.6667, 0.1667, 0.3586], ["N", 0.8333, 0.5, 0.3586], ["N", 0.0, 0.8333, 0.3586], ["N", 1.0, 0.3333, 0.3586], ["H", 0.3333, 1.0, 0.3371], ["H", 0.1667, 0.1667, 0.3371], ["H", 0.3333, 0.5, 0.3371], ["H", 0.5, 0.8333, 0.3371], ["H", 0.6667, 0.6667, 0.3371], ["H", 0.6667, 0.1667, 0.3371], ["H", 0.8333, 0.5, 0.3371], ["H", 0.0, 0.8333, 0.3371], ["H", 1.0, 0.3333, 0.3371], ["Ga", 0.0071, 0.5059, 0.0021], ["Ga", 0.1713, 0.835, 0.9994], ["Ga", 0.0012, 0.0033, 0.0003], ["Ga", 0.1735, 0.3394, 1.0], ["Ga", 0.3347, 0.6643, 0.9984], ["Ga", 0.3368, 0.1674, 1.0], ["Ga", 0.5025, 0.501, 0.9987], ["Ga", 0.6722, 0.8412, 0.0004], ["Ga", 0.5027, 0.0003, 0.0004], ["Ga", 0.6701, 0.3328, 0.0021], ["Ga", 0.8398, 0.6715, 0.0018], ["Ga", 0.8372, 0.1707, 0.9972], ["N", 0.1741, 0.6718, 0.0141], ["N", 0.3367, 0.0023, 0.0133], ["N", 0.171, 0.1703, 0.0129], ["N", 0.3373, 0.5024, 0.0138], ["N", 0.5009, 0.8327, 0.0129], ["N", 0.5019, 0.3341, 0.0129], ["N", 0.6709, 0.6708, 0.0135], ["N", 0.8372, 0.0056, 0.014], ["N", 0.6686, 0.1649, 0.0136], ["N", 0.8373, 0.5033, 0.0145], ["N", 0.0064, 0.8383, 0.0138], ["N", 0.0048, 0.3364, 0.0127], ["Ga", 0.1685, 0.6679, 0.0549], ["Ga", 0.3338, 0.0002, 0.0546], ["Ga", 0.1672, 0.1672, 0.0545], ["Ga", 0.3339, 0.5007, 0.0546], ["Ga", 0.4997, 0.8327, 0.0544], ["Ga", 0.4999, 0.3337, 0.0545], ["Ga", 0.6668, 0.6671, 0.0546], ["Ga", 0.8338, 0.001, 0.0546], ["Ga", 0.6673, 0.1658, 0.0546], ["Ga", 0.8339, 0.5006, 0.0554], ["Ga", 0.0012, 0.8342, 0.0549], ["Ga", 0.0003, 0.3328, 0.0543], ["N", 0.0, 0.5, 0.0682], ["N", 0.1667, 0.8333, 0.0682], ["N", 0.0, 0.0, 0.0682], ["N", 0.1667, 0.3333, 0.0682], ["N", 0.3333, 0.6667, 0.0682], ["N", 0.3333, 0.1667, 0.0682], ["N", 0.5, 0.5, 0.0682], ["N", 0.6667, 0.8333, 0.0682], ["N", 0.5, 0.0, 0.0682], ["N", 0.6667, 0.3333, 0.0682], ["N", 0.8333, 0.6667, 0.0682], ["N", 0.8333, 0.1667, 0.0682], ["Ga", 0.0, 0.5, 0.1094], ["Ga", 0.1667, 0.8333, 0.1094], ["Ga", 0.0, 0.0, 0.1094], ["Ga", 0.1667, 0.3333, 0.1094], ["Ga", 0.3333, 0.6667, 0.1094], ["Ga", 0.3333, 0.1667, 0.1094], ["Ga", 0.5, 0.5, 0.1094], ["Ga", 0.6667, 0.8333, 0.1094], ["Ga", 0.5, 0.0, 0.1094], ["Ga", 0.6667, 0.3333, 0.1094], ["Ga", 0.8333, 0.6667, 0.1094], ["Ga", 0.8333, 0.1667, 0.1094], ["N", 0.1667, 0.6667, 0.1229], ["N", 0.3333, 1.0, 0.1229], ["N", 0.1667, 0.1667, 0.1229], ["N", 0.3333, 0.5, 0.1229], ["N", 0.5, 0.8333, 0.1229], ["N", 0.5, 0.3333, 0.1229], ["N", 0.6667, 0.6667, 0.1229], ["N", 0.8333, 1.0, 0.1229], ["N", 0.6667, 0.1667, 0.1229], ["N", 0.8333, 0.5, 0.1229], ["N", 0.0, 0.8333, 0.1229], ["N", 1.0, 0.3333, 0.1229], ["Ga", 0.1667, 0.6667, 0.1641], ["Ga", 0.3333, 1.0, 0.1641], ["Ga", 0.1667, 0.1667, 0.1641], ["Ga", 0.3333, 0.5, 0.1641], ["Ga", 0.5, 0.8333, 0.1641], ["Ga", 0.5, 0.3333, 0.1641], ["Ga", 0.6667, 0.6667, 0.1641], ["Ga", 0.8333, 1.0, 0.1641], ["Ga", 0.6667, 0.1667, 0.1641], ["Ga", 0.8333, 0.5, 0.1641], ["Ga", 0.0, 0.8333, 0.1641], ["Ga", 1.0, 0.3333, 0.1641], ["N", 0.0, 0.5, 0.1776], ["N", 0.1667, 0.8333, 0.1776], ["N", 0.0, 0.0, 0.1776], ["N", 0.1667, 0.3333, 0.1776], ["N", 0.3333, 0.6667, 0.1776], ["N", 0.3333, 0.1667, 0.1776], ["N", 0.5, 0.5, 0.1776], ["N", 0.6667, 0.8333, 0.1776], ["N", 0.5, 0.0, 0.1776], ["N", 0.6667, 0.3333, 0.1776], ["N", 0.8333, 0.6667, 0.1776], ["N", 0.8333, 0.1667, 0.1776], ["Ga", 0.0, 0.5, 0.2188], ["Ga", 0.1667, 0.8333, 0.2188], ["Ga", 0.0, 0.0, 0.2188], ["Ga", 0.1667, 0.3333, 0.2188], ["Ga", 0.3333, 0.6667, 0.2188], ["Ga", 0.3333, 0.1667, 0.2188], ["Ga", 0.5, 0.5, 0.2188], ["Ga", 0.6667, 0.8333, 0.2188], ["Ga", 0.5, 0.0, 0.2188], ["Ga", 0.6667, 0.3333, 0.2188], ["Ga", 0.8333, 0.6667, 0.2188], ["Ga", 0.8333, 0.1667, 0.2188], ["N", 0.1667, 0.6667, 0.2323], ["N", 0.3333, 1.0, 0.2323], ["N", 0.1667, 0.1667, 0.2323], ["N", 0.3333, 0.5, 0.2323], ["N", 0.5, 0.8333, 0.2323], ["N", 0.5, 0.3333, 0.2323], ["N", 0.6667, 0.6667, 0.2323], ["N", 0.8333, 1.0, 0.2323], ["N", 0.6667, 0.1667, 0.2323], ["N", 0.8333, 0.5, 0.2323], ["N", 0.0, 0.8333, 0.2323], ["N", 1.0, 0.3333, 0.2323], ["H", 0.3333, 1.0, 0.2537], ["H", 0.1667, 0.1667, 0.2537], ["H", 0.3333, 0.5, 0.2537], ["H", 0.5, 0.8333, 0.2537], ["H", 0.6667, 0.6667, 0.2537], ["H", 0.6667, 0.1667, 0.2537], ["H", 0.8333, 0.5, 0.2537], ["H", 0.0, 0.8333, 0.2537], ["H", 1.0, 0.3333, 0.2537], ["O", 0.3055, 0.471, 0.7455], ["Al", 0.9796, 0.7793, 0.8124], ["Al", 0.5471, 0.8874, 0.8344], ["O", 0.3109, 0.1362, 0.9591], ["Al", 0.0069, 0.8419, 0.9482], ["Al", 0.6766, 0.6781, 0.9549], ["Al", 0.5678, 0.3009, 0.7593], ["N", 0.992, 0.5129, 0.73], ["N", 0.4461, 0.7067, 0.8493], ["O", 0.6993, 0.7035, 0.6752], ["N", 0.6746, 0.8434, 0.9587], ["O", 0.5927, 0.1804, 0.7828], ["Al", 0.2385, 0.0789, 0.7697], ["O", 0.8765, 0.7063, 0.7266], ["O", 0.3478, 0.9849, 0.9077], ["O", 0.7164, 0.3377, 0.6328], ["Al", 0.4086, 0.0838, 0.6546], ["N", 0.5295, 0.676, 0.7905], ["Al", 0.4594, 0.4068, 0.8706], ["O", 0.5963, 0.9998, 0.8639], ["O", 0.5018, 0.4778, 0.8349], ["Al", 0.1698, 0.6728, 0.9449], ["Al", 0.9588, 0.3345, 0.7415], ["Al", 0.3547, 0.3526, 0.6518], ["O", 0.2921, 0.4275, 0.8041], ["N", 0.8435, 0.428, 0.9191], ["Al", 0.0181, 0.3143, 0.6456], ["Al", 0.882, 0.1504, 0.6975], ["Al", 0.4307, 0.589, 0.8221], ["Al", 0.3985, 0.6315, 0.7626], ["O", 0.1017, 0.6645, 0.675], ["N", 0.0211, 0.4936, 0.6282], ["O", 0.7057, 0.9573, 0.7604], ["O", 0.1446, 0.1846, 0.9125], ["O", 0.2763, 0.2866, 0.8613], ["O", 0.2607, 0.6774, 0.7746], ["Al", 0.6946, 0.841, 0.7861], ["O", 0.0725, 0.9937, 0.7565], ["O", 0.5754, 0.3596, 0.8819], ["Mg", 0.7496, 0.1293, 0.7792], ["O", 0.8007, 0.5169, 0.6777], ["N", 0.6736, 0.3579, 0.7283], ["Al", 0.2338, 0.798, 0.7986], ["Al", 0.1204, 0.664, 0.7514], ["N", 0.8362, 0.1628, 0.9581], ["N", 0.1816, 0.3219, 0.6326], ["O", 0.8362, 0.6686, 0.6297], ["N", 0.3274, 0.6564, 0.9569], ["O", 0.0678, 0.188, 0.8197], ["Al", 0.1518, 0.6685, 0.6393], ["Mg", 0.8567, 0.833, 0.6985], ["O", 0.8552, 0.1935, 0.6266], ["O", 0.7871, 0.9641, 0.7057], ["Al", 0.3624, 0.1915, 0.7065], ["Al", 0.1768, 0.8483, 0.6891], ["Al", 0.0231, 0.0156, 0.8973], ["O", 0.2169, 0.342, 0.9602], ["Al", 0.3312, 0.9928, 0.9451], ["Al", 0.8238, 0.5245, 0.7185], ["O", 0.0522, 0.2865, 0.7179], ["Mg", 0.1611, 0.862, 0.8872], ["N", 0.8417, 0.6767, 0.9596], ["Al", 0.5071, 0.9919, 0.897], ["Al", 0.7198, 0.3415, 0.8885], ["Al", 0.9, 0.0368, 0.8273], ["Al", 0.2109, 0.3387, 0.8907], ["N", 0.5239, 0.0405, 0.631], ["Al", 0.8387, 0.0095, 0.9457], ["O", 0.7106, 0.3456, 0.9643], ["O", 0.4168, 0.9193, 0.8166], ["N", 0.5196, 0.5161, 0.639], ["O", 0.8929, 0.1395, 0.8587], ["Al", 0.7016, 0.5696, 0.6559], ["O", 0.9928, 0.1593, 0.6683], ["O", 0.0563, 0.4309, 0.826], ["N", 0.3137, 0.1555, 0.808], ["O", 0.9571, 0.3796, 0.675], ["Mg", 0.3643, 0.9651, 0.735], ["O", 0.4843, 0.7516, 0.7323], ["N", 0.3122, 0.1661, 0.6376], ["Al", 0.1707, 0.1152, 0.8368], ["O", 0.5439, 0.017, 0.7209], ["O", 0.4976, 0.187, 0.685], ["O", 0.815, 0.7774, 0.7809], ["O", 0.1242, 0.0142, 0.8687], ["O", 0.0145, 0.5438, 0.9635], ["O", 0.0261, 0.8613, 0.6761], ["O", 0.2431, 0.5386, 0.6957], ["Al", 0.0754, 0.5199, 0.6963], ["O", 0.3199, 0.7137, 0.6271], ["Al", 0.1182, 0.1382, 0.6482], ["O", 0.1231, 0.7618, 0.8297], ["O", 0.1291, 0.6592, 0.9076], ["O", 0.3848, 0.1934, 0.7458], ["Al", 0.4058, 0.3512, 0.8063], ["O", 0.2424, 0.7691, 0.7203], ["O", 0.9655, 0.2914, 0.7767], ["O", 0.4724, 0.9713, 0.9603], ["N", 0.3093, 0.307, 0.6897], ["O", 0.5503, 0.4097, 0.7837], ["O", 0.8548, 0.006, 0.9065], ["N", 0.6763, 0.1582, 0.9054], ["Al", 0.9557, 0.812, 0.7576], ["Al", 0.9911, 0.8265, 0.6405], ["Al", 0.7575, 0.0692, 0.8848], ["N", 0.1695, 0.8356, 0.9583], ["O", 0.7283, 0.1566, 0.6781], ["Al", 0.9952, 0.4901, 0.8964], ["N", 0.5154, 0.5238, 0.9596], ["Mg", 0.9575, 0.5446, 0.8317], ["O", 0.8384, 0.6201, 0.8225], ["O", 0.1201, 0.7988, 0.6251], ["Al", 0.4311, 0.6775, 0.8866], ["N", 0.7226, 0.9643, 0.8152], ["O", 0.3241, 0.9016, 0.6652], ["Mg", 0.681, 0.5905, 0.8002], ["Al", 0.4527, 0.8617, 0.6461], ["O", 0.4723, 0.7679, 0.6752], ["O", 0.9946, 0.9424, 0.8232], ["N", 0.4955, 0.8284, 0.9089], ["Al", 0.1707, 0.1698, 0.9489], ["Al", 0.8749, 0.4521, 0.6524], ["Al", 0.6396, 0.9297, 0.727], ["N", 0.0032, 0.0065, 0.9594], ["Al", 0.3632, 0.7134, 0.7053], ["Al", 0.4359, 0.0735, 0.8009], ["Al", 0.6485, 0.1958, 0.7081], ["Al", 0.5643, 0.6989, 0.6556], ["Al", 0.4982, 0.8251, 0.9466], ["O", 0.8011, 0.1997, 0.7281], ["O", 0.0076, 0.9839, 0.6276], ["Al", 0.36, 0.5048, 0.9432], ["O", 0.0168, 0.866, 0.9118], ["O", 0.0808, 0.385, 0.8867], ["N", 0.0538, 0.7415, 0.7768], ["Al", 0.2376, 0.387, 0.7135], ["N", 0.3772, 0.4969, 0.9014], ["O", 0.6027, 0.8261, 0.6296], ["O", 0.3102, 0.9619, 0.7746], ["Al", 0.9716, 0.3265, 0.8555], ["Al", 0.8457, 0.513, 0.951], ["Al", 0.6994, 0.1671, 0.6426], ["O", 0.2517, 0.0066, 0.7083], ["Al", 0.1042, 0.3435, 0.8019], ["Al", 0.7638, 0.252, 0.9385], ["N", 0.875, 0.4136, 0.8648]]}, "structure_after_r2scan": {"lattice_angstrom": [[9.567, 5.524, 0.0], [-9.567, 5.524, 0.0], [0.0, 0.0, 47.483]], "sites_fractional": [["Ga", 0.0009, 0.4969, 0.5894], ["Ga", 0.1618, 0.8316, 0.5871], ["Ga", 0.998, 0.0004, 0.5885], ["Ga", 0.1716, 0.3347, 0.5929], ["Ga", 0.3318, 0.6717, 0.5889], ["Ga", 0.3261, 0.1639, 0.5962], ["Ga", 0.5018, 0.503, 0.5963], ["Ga", 0.6572, 0.8343, 0.5921], ["Ga", 0.5003, 0.0073, 0.5911], ["Ga", 0.6712, 0.3346, 0.5923], ["Ga", 0.8294, 0.6644, 0.5892], ["Ga", 0.8381, 0.1707, 0.588], ["N", 0.1645, 0.6664, 0.5752], ["N", 0.3305, 0.003, 0.5783], ["N", 0.1675, 0.1668, 0.5775], ["N", 0.3381, 0.5044, 0.5792], ["N", 0.4976, 0.8395, 0.5765], ["N", 0.4995, 0.3332, 0.5813], ["N", 0.6624, 0.6678, 0.579], ["N", 0.8279, 0.9968, 0.5778], ["N", 0.6688, 0.1706, 0.5768], ["N", 0.8321, 0.4997, 0.5771], ["N", 0.9937, 0.8317, 0.5758], ["N", 0.0067, 0.3335, 0.576], ["Ga", 0.1665, 0.6662, 0.5351], ["Ga", 0.3339, 0.0021, 0.5368], ["Ga", 0.1682, 0.1677, 0.5367], ["Ga", 0.3344, 0.5, 0.5373], ["Ga", 0.4999, 0.8347, 0.536], ["Ga", 0.4995, 0.3334, 0.5383], ["Ga", 0.6647, 0.6663, 0.5371], ["Ga", 0.832, 0.9989, 0.5362], ["Ga", 0.6666, 0.1675, 0.536], ["Ga", 0.8329, 0.4993, 0.5361], ["Ga", 0.9988, 0.8329, 0.5352], ["Ga", 0.0022, 0.3337, 0.5357], ["N", 0.0, 0.5, 0.5227], ["N", 0.1667, 0.8333, 0.5227], ["N", 0.0, 0.0, 0.5227], ["N", 0.1667, 0.3333, 0.5227], ["N", 0.3333, 0.6667, 0.5227], ["N", 0.3333, 0.1667, 0.5227], ["N", 0.5, 0.5, 0.5227], ["N", 0.6667, 0.8333, 0.5227], ["N", 0.5, 0.0, 0.5227], ["N", 0.6667, 0.3333, 0.5227], ["N", 0.8333, 0.6667, 0.5227], ["N", 0.8333, 0.1667, 0.5227], ["Ga", 0.0, 0.5, 0.4815], ["Ga", 0.1667, 0.8333, 0.4815], ["Ga", 0.0, 0.0, 0.4815], ["Ga", 0.1667, 0.3333, 0.4815], ["Ga", 0.3333, 0.6667, 0.4815], ["Ga", 0.3333, 0.1667, 0.4815], ["Ga", 0.5, 0.5, 0.4815], ["Ga", 0.6667, 0.8333, 0.4815], ["Ga", 0.5, 0.0, 0.4815], ["Ga", 0.6667, 0.3333, 0.4815], ["Ga", 0.8333, 0.6667, 0.4815], ["Ga", 0.8333, 0.1667, 0.4815], ["N", 0.1667, 0.6667, 0.468], ["N", 0.3333, 1.0, 0.468], ["N", 0.1667, 0.1667, 0.468], ["N", 0.3333, 0.5, 0.468], ["N", 0.5, 0.8333, 0.468], ["N", 0.5, 0.3333, 0.468], ["N", 0.6667, 0.6667, 0.468], ["N", 0.8333, 1.0, 0.468], ["N", 0.6667, 0.1667, 0.468], ["N", 0.8333, 0.5, 0.468], ["N", 0.0, 0.8333, 0.468], ["N", 1.0, 0.3333, 0.468], ["Ga", 0.1667, 0.6667, 0.4268], ["Ga", 0.3333, 1.0, 0.4268], ["Ga", 0.1667, 0.1667, 0.4268], ["Ga", 0.3333, 0.5, 0.4268], ["Ga", 0.5, 0.8333, 0.4268], ["Ga", 0.5, 0.3333, 0.4268], ["Ga", 0.6667, 0.6667, 0.4268], ["Ga", 0.8333, 1.0, 0.4268], ["Ga", 0.6667, 0.1667, 0.4268], ["Ga", 0.8333, 0.5, 0.4268], ["Ga", 0.0, 0.8333, 0.4268], ["Ga", 1.0, 0.3333, 0.4268], ["N", 0.0, 0.5, 0.4133], ["N", 0.1667, 0.8333, 0.4133], ["N", 0.0, 0.0, 0.4133], ["N", 0.1667, 0.3333, 0.4133], ["N", 0.3333, 0.6667, 0.4133], ["N", 0.3333, 0.1667, 0.4133], ["N", 0.5, 0.5, 0.4133], ["N", 0.6667, 0.8333, 0.4133], ["N", 0.5, 0.0, 0.4133], ["N", 0.6667, 0.3333, 0.4133], ["N", 0.8333, 0.6667, 0.4133], ["N", 0.8333, 0.1667, 0.4133], ["Ga", 0.0, 0.5, 0.3721], ["Ga", 0.1667, 0.8333, 0.3721], ["Ga", 0.0, 0.0, 0.3721], ["Ga", 0.1667, 0.3333, 0.3721], ["Ga", 0.3333, 0.6667, 0.3721], ["Ga", 0.3333, 0.1667, 0.3721], ["Ga", 0.5, 0.5, 0.3721], ["Ga", 0.6667, 0.8333, 0.3721], ["Ga", 0.5, 0.0, 0.3721], ["Ga", 0.6667, 0.3333, 0.3721], ["Ga", 0.8333, 0.6667, 0.3721], ["Ga", 0.8333, 0.1667, 0.3721], ["N", 0.1667, 0.6667, 0.3586], ["N", 0.3333, 1.0, 0.3586], ["N", 0.1667, 0.1667, 0.3586], ["N", 0.3333, 0.5, 0.3586], ["N", 0.5, 0.8333, 0.3586], ["N", 0.5, 0.3333, 0.3586], ["N", 0.6667, 0.6667, 0.3586], ["N", 0.8333, 1.0, 0.3586], ["N", 0.6667, 0.1667, 0.3586], ["N", 0.8333, 0.5, 0.3586], ["N", 0.0, 0.8333, 0.3586], ["N", 1.0, 0.3333, 0.3586], ["H", 0.3333, 1.0, 0.3371], ["H", 0.1667, 0.1667, 0.3371], ["H", 0.3333, 0.5, 0.3371], ["H", 0.5, 0.8333, 0.3371], ["H", 0.6667, 0.6667, 0.3371], ["H", 0.6667, 0.1667, 0.3371], ["H", 0.8333, 0.5, 0.3371], ["H", 0.0, 0.8333, 0.3371], ["H", 1.0, 0.3333, 0.3371], ["Ga", 0.0035, 0.5017, 0.002], ["Ga", 0.168, 0.8305, 0.9991], ["Ga", 0.9974, 0.9986, 0.0001], ["Ga", 0.1706, 0.3349, 0.9998], ["Ga", 0.3304, 0.6593, 0.9984], ["Ga", 0.3334, 0.1631, 0.9996], ["Ga", 0.4992, 0.4971, 0.9986], ["Ga", 0.6688, 0.8363, 0.0002], ["Ga", 0.4995, 0.9962, 0.0002], ["Ga", 0.6667, 0.3282, 0.002], ["Ga", 0.8359, 0.6665, 0.0014], ["Ga", 0.8337, 0.166, 0.9972], ["N", 0.1708, 0.6679, 0.0141], ["N", 0.3338, 0.9985, 0.0132], ["N", 0.1678, 0.1659, 0.0128], ["N", 0.3343, 0.4981, 0.0138], ["N", 0.4977, 0.8287, 0.0128], ["N", 0.4985, 0.3297, 0.0128], ["N", 0.6681, 0.6667, 0.0135], ["N", 0.834, 0.001, 0.014], ["N", 0.6655, 0.1607, 0.0137], ["N", 0.8341, 0.4991, 0.0145], ["N", 0.0029, 0.8336, 0.0136], ["N", 0.0023, 0.3328, 0.0126], ["Ga", 0.1682, 0.6676, 0.0548], ["Ga", 0.3335, 0.9999, 0.0544], ["Ga", 0.1669, 0.1669, 0.0544], ["Ga", 0.3336, 0.5003, 0.0545], ["Ga", 0.4995, 0.8324, 0.0542], ["Ga", 0.4994, 0.3332, 0.0543], ["Ga", 0.6666, 0.6669, 0.0545], ["Ga", 0.8334, 0.0005, 0.0545], ["Ga", 0.6669, 0.1652, 0.0546], ["Ga", 0.8337, 0.5004, 0.0553], ["Ga", 0.0008, 0.8338, 0.0546], ["Ga", 0.0001, 0.3326, 0.0541], ["N", 0.0, 0.5, 0.0682], ["N", 0.1667, 0.8333, 0.0682], ["N", 0.0, 0.0, 0.0682], ["N", 0.1667, 0.3333, 0.0682], ["N", 0.3333, 0.6667, 0.0682], ["N", 0.3333, 0.1667, 0.0682], ["N", 0.5, 0.5, 0.0682], ["N", 0.6667, 0.8333, 0.0682], ["N", 0.5, 0.0, 0.0682], ["N", 0.6667, 0.3333, 0.0682], ["N", 0.8333, 0.6667, 0.0682], ["N", 0.8333, 0.1667, 0.0682], ["Ga", 0.0, 0.5, 0.1094], ["Ga", 0.1667, 0.8333, 0.1094], ["Ga", 0.0, 0.0, 0.1094], ["Ga", 0.1667, 0.3333, 0.1094], ["Ga", 0.3333, 0.6667, 0.1094], ["Ga", 0.3333, 0.1667, 0.1094], ["Ga", 0.5, 0.5, 0.1094], ["Ga", 0.6667, 0.8333, 0.1094], ["Ga", 0.5, 0.0, 0.1094], ["Ga", 0.6667, 0.3333, 0.1094], ["Ga", 0.8333, 0.6667, 0.1094], ["Ga", 0.8333, 0.1667, 0.1094], ["N", 0.1667, 0.6667, 0.1229], ["N", 0.3333, 1.0, 0.1229], ["N", 0.1667, 0.1667, 0.1229], ["N", 0.3333, 0.5, 0.1229], ["N", 0.5, 0.8333, 0.1229], ["N", 0.5, 0.3333, 0.1229], ["N", 0.6667, 0.6667, 0.1229], ["N", 0.8333, 1.0, 0.1229], ["N", 0.6667, 0.1667, 0.1229], ["N", 0.8333, 0.5, 0.1229], ["N", 0.0, 0.8333, 0.1229], ["N", 1.0, 0.3333, 0.1229], ["Ga", 0.1667, 0.6667, 0.1641], ["Ga", 0.3333, 1.0, 0.1641], ["Ga", 0.1667, 0.1667, 0.1641], ["Ga", 0.3333, 0.5, 0.1641], ["Ga", 0.5, 0.8333, 0.1641], ["Ga", 0.5, 0.3333, 0.1641], ["Ga", 0.6667, 0.6667, 0.1641], ["Ga", 0.8333, 1.0, 0.1641], ["Ga", 0.6667, 0.1667, 0.1641], ["Ga", 0.8333, 0.5, 0.1641], ["Ga", 0.0, 0.8333, 0.1641], ["Ga", 1.0, 0.3333, 0.1641], ["N", 0.0, 0.5, 0.1776], ["N", 0.1667, 0.8333, 0.1776], ["N", 0.0, 0.0, 0.1776], ["N", 0.1667, 0.3333, 0.1776], ["N", 0.3333, 0.6667, 0.1776], ["N", 0.3333, 0.1667, 0.1776], ["N", 0.5, 0.5, 0.1776], ["N", 0.6667, 0.8333, 0.1776], ["N", 0.5, 0.0, 0.1776], ["N", 0.6667, 0.3333, 0.1776], ["N", 0.8333, 0.6667, 0.1776], ["N", 0.8333, 0.1667, 0.1776], ["Ga", 0.0, 0.5, 0.2188], ["Ga", 0.1667, 0.8333, 0.2188], ["Ga", 0.0, 0.0, 0.2188], ["Ga", 0.1667, 0.3333, 0.2188], ["Ga", 0.3333, 0.6667, 0.2188], ["Ga", 0.3333, 0.1667, 0.2188], ["Ga", 0.5, 0.5, 0.2188], ["Ga", 0.6667, 0.8333, 0.2188], ["Ga", 0.5, 0.0, 0.2188], ["Ga", 0.6667, 0.3333, 0.2188], ["Ga", 0.8333, 0.6667, 0.2188], ["Ga", 0.8333, 0.1667, 0.2188], ["N", 0.1667, 0.6667, 0.2323], ["N", 0.3333, 1.0, 0.2323], ["N", 0.1667, 0.1667, 0.2323], ["N", 0.3333, 0.5, 0.2323], ["N", 0.5, 0.8333, 0.2323], ["N", 0.5, 0.3333, 0.2323], ["N", 0.6667, 0.6667, 0.2323], ["N", 0.8333, 1.0, 0.2323], ["N", 0.6667, 0.1667, 0.2323], ["N", 0.8333, 0.5, 0.2323], ["N", 0.0, 0.8333, 0.2323], ["N", 1.0, 0.3333, 0.2323], ["H", 0.3333, 1.0, 0.2537], ["H", 0.1667, 0.1667, 0.2537], ["H", 0.3333, 0.5, 0.2537], ["H", 0.5, 0.8333, 0.2537], ["H", 0.6667, 0.6667, 0.2537], ["H", 0.6667, 0.1667, 0.2537], ["H", 0.8333, 0.5, 0.2537], ["H", 0.0, 0.8333, 0.2537], ["H", 1.0, 0.3333, 0.2537], ["O", 0.2936, 0.4621, 0.7453], ["Al", 0.9704, 0.7669, 0.813], ["Al", 0.5355, 0.8755, 0.8344], ["O", 0.3038, 0.1275, 0.9589], ["Al", 0.0007, 0.834, 0.9478], ["Al", 0.6701, 0.6705, 0.9542], ["Al", 0.5574, 0.2909, 0.7593], ["N", 0.9822, 0.5034, 0.7302], ["N", 0.4323, 0.6945, 0.8492], ["O", 0.6925, 0.6965, 0.6753], ["N", 0.6678, 0.8354, 0.9587], ["O", 0.5812, 0.1689, 0.7824], ["Al", 0.227, 0.0674, 0.7697], ["O", 0.869, 0.6964, 0.7267], ["O", 0.338, 0.9729, 0.9075], ["O", 0.7125, 0.3346, 0.6325], ["Al", 0.4, 0.0759, 0.6548], ["N", 0.5174, 0.6638, 0.7905], ["Al", 0.4488, 0.3949, 0.8703], ["O", 0.5861, 0.9879, 0.864], ["O", 0.4914, 0.4668, 0.8348], ["Al", 0.1622, 0.664, 0.9445], ["Al", 0.9498, 0.3249, 0.7416], ["Al", 0.3493, 0.3468, 0.6521], ["O", 0.2807, 0.4144, 0.8042], ["N", 0.8345, 0.4158, 0.919], ["Al", 0.0117, 0.3083, 0.646], ["Al", 0.8732, 0.1411, 0.6977], ["Al", 0.4181, 0.5769, 0.8219], ["Al", 0.3877, 0.6216, 0.7626], ["O", 0.0926, 0.6578, 0.6751], ["N", 0.018, 0.492, 0.6282], ["O", 0.6938, 0.9451, 0.7604], ["O", 0.135, 0.1743, 0.9124], ["O", 0.2663, 0.276, 0.8613], ["O", 0.2501, 0.6675, 0.7747], ["Al", 0.682, 0.8284, 0.7861], ["O", 0.0611, 0.9821, 0.7565], ["O", 0.5652, 0.3484, 0.8822], ["Mg", 0.7387, 0.119, 0.7783], ["O", 0.7931, 0.5099, 0.6776], ["N", 0.6626, 0.3482, 0.7282], ["Al", 0.2238, 0.7877, 0.799], ["Al", 0.1101, 0.6549, 0.7518], ["N", 0.8282, 0.154, 0.9583], ["N", 0.1755, 0.3163, 0.6328], ["O", 0.8299, 0.6649, 0.6297], ["N", 0.3199, 0.6479, 0.9571], ["O", 0.0558, 0.1749, 0.8195], ["Al", 0.1483, 0.6672, 0.6398], ["Mg", 0.8492, 0.8252, 0.6991], ["O", 0.8489, 0.1902, 0.6267], ["O", 0.7773, 0.9548, 0.7057], ["Al", 0.3548, 0.1842, 0.7066], ["Al", 0.1685, 0.8405, 0.6893], ["Al", 0.0145, 0.006, 0.8967], ["O", 0.2113, 0.3336, 0.9603], ["Al", 0.3247, 0.9846, 0.9447], ["Al", 0.8138, 0.5141, 0.7188], ["O", 0.0427, 0.278, 0.7176], ["Mg", 0.1515, 0.8511, 0.886], ["N", 0.835, 0.6687, 0.9593], ["Al", 0.4974, 0.9798, 0.8969], ["Al", 0.7094, 0.3283, 0.8885], ["Al", 0.8883, 0.0234, 0.8272], ["Al", 0.2018, 0.3288, 0.8906], ["N", 0.5185, 0.0356, 0.6312], ["Al", 0.8315, 0.0017, 0.9454], ["O", 0.7037, 0.3377, 0.9644], ["O", 0.4055, 0.9091, 0.8169], ["N", 0.5144, 0.5108, 0.6387], ["O", 0.8829, 0.1275, 0.8587], ["Al", 0.6953, 0.5635, 0.656], ["O", 0.9846, 0.1525, 0.6683], ["O", 0.0462, 0.4189, 0.826], ["N", 0.3028, 0.1437, 0.8078], ["O", 0.9505, 0.3751, 0.6747], ["Mg", 0.3554, 0.9569, 0.7351], ["O", 0.4751, 0.7407, 0.7322], ["N", 0.3064, 0.1605, 0.6374], ["Al", 0.1585, 0.1016, 0.8361], ["O", 0.534, 0.0063, 0.7206], ["O", 0.4894, 0.1781, 0.685], ["O", 0.802, 0.7648, 0.7808], ["O", 0.116, 0.0047, 0.8684], ["O", 0.0076, 0.5371, 0.9635], ["O", 0.0186, 0.8549, 0.6762], ["O", 0.2341, 0.5309, 0.6954], ["Al", 0.0672, 0.5131, 0.6965], ["O", 0.3151, 0.7113, 0.6268], ["Al", 0.1121, 0.1329, 0.6489], ["O", 0.114, 0.7511, 0.8305], ["O", 0.1176, 0.6472, 0.9076], ["O", 0.3744, 0.1829, 0.7458], ["Al", 0.3948, 0.3396, 0.8063], ["O", 0.233, 0.7597, 0.7204], ["O", 0.9568, 0.2812, 0.7767], ["O", 0.4651, 0.9632, 0.9603], ["N", 0.3021, 0.2998, 0.6896], ["O", 0.5392, 0.3983, 0.7838], ["O", 0.8459, 0.9953, 0.9065], ["N", 0.6658, 0.1454, 0.9058], ["Al", 0.9445, 0.8005, 0.7582], ["Al", 0.9848, 0.8221, 0.6408], ["Al", 0.7475, 0.0583, 0.8847], ["N", 0.1633, 0.8278, 0.9582], ["O", 0.7218, 0.1501, 0.6783], ["Al", 0.9853, 0.4781, 0.896], ["N", 0.5092, 0.5172, 0.9594], ["Mg", 0.9483, 0.5325, 0.8318], ["O", 0.8285, 0.6076, 0.8227], ["O", 0.1138, 0.795, 0.625], ["Al", 0.4194, 0.666, 0.8864], ["N", 0.7106, 0.9488, 0.8157], ["O", 0.3154, 0.8925, 0.6649], ["Mg", 0.6693, 0.5793, 0.801], ["Al", 0.4477, 0.8565, 0.6464], ["O", 0.4645, 0.7598, 0.6751], ["O", 0.9836, 0.9294, 0.8233], ["N", 0.4849, 0.816, 0.909], ["Al", 0.1638, 0.1616, 0.9485], ["Al", 0.8712, 0.45, 0.6523], ["Al", 0.6293, 0.9185, 0.7271], ["N", 0.9966, 0.9985, 0.9594], ["Al", 0.3546, 0.7046, 0.7054], ["Al", 0.4252, 0.0626, 0.8008], ["Al", 0.64, 0.1868, 0.7084], ["Al", 0.5584, 0.6931, 0.6557], ["Al", 0.4904, 0.8162, 0.9464], ["O", 0.7919, 0.1897, 0.7284], ["O", 0.0025, 0.9796, 0.6276], ["Al", 0.3531, 0.4966, 0.9428], ["O", 0.0097, 0.8574, 0.9116], ["O", 0.0708, 0.3737, 0.8867], ["N", 0.0437, 0.7313, 0.7776], ["Al", 0.2284, 0.3789, 0.7133], ["N", 0.3686, 0.4866, 0.9015], ["O", 0.5971, 0.8197, 0.6295], ["O", 0.2996, 0.9513, 0.7746], ["Al", 0.9616, 0.3141, 0.8553], ["Al", 0.8386, 0.5037, 0.9505], ["Al", 0.6935, 0.1637, 0.6431], ["O", 0.2446, 0.9992, 0.7079], ["Al", 0.0936, 0.3315, 0.802], ["Al", 0.7539, 0.2413, 0.9385], ["N", 0.8638, 0.3999, 0.8647]]}, "definitions": "The barrier for holes is the channel's valence edge less the insulator's, and that for electrons is the insulator's conduction edge less the channel's. By our own rule, the glass's valence edge passes over one filled level for every 20 anions, which in oxides usually puts it 0.2 to 0.7 eV under the highest, and with nitrogen can put it further. Its conduction edge passes over up to as many empty levels that are spread over fewer than ten atoms.", "run_times": ["r²SCAN and HSE06 on the channel's crystal (4 atoms): 11 s on 16 vCPUs (Intel Xeon).", "melt, quench and vibrations of the glass with PET-MAD, 6 runs (131 atoms): 2,316 to 3,597 s each on 4 vCPUs (AMD EPYC).", "r²SCAN relaxation of the glass in the DFT code, 6 runs (131 atoms): 83 to 249 s each on 16 vCPUs (AMD EPYC, Intel Xeon).", "levels of the glass in the DFT code, once with HSE06 and twice with dielectric-dependent PBE0, 6 runs (131 atoms): 194 to 344 s each on 16 vCPUs (AMD EPYC, Intel Xeon).", "melt and quench of the insulator on the channel with PET-MAD, 10 runs (314 atoms): 769 to 3,253 s each on 16 vCPUs (AMD EPYC, Intel Xeon).", "r²SCAN relaxation of the stack in the DFT code, 10 runs (404 atoms): 302 to 786 s each on 16 vCPUs (AMD EPYC, Intel Xeon)."]}